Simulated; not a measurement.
{"formula": "LiAsF6", "space_group": "R-3", "property": "point defect", "of": {"defect": "Li vacancy"}, "method": {"name": "r²SCAN supercell at one k-point, searched from several starting structures in PBEsol, corrected for its size, and set against HSE06's band edges", "program": "VASP 6.6.1, with our DFT code for the band edges and the permittivity, and pydefect 0.10.1 for the correction", "known_error": "This sort of defect wasn't checked systematically, but donors' levels deeper than 0.1 eV were 0.4 eV from measured ones on average, and anion vacancies' 0.6 eV, and localised holes were up to 0.8 eV too deep; formation energies were 0.5 eV off for Schottky and Frenkel pairs, nearly all in halides, and a like calculation of neutral oxygen vacancies was 0.8 eV off."}, "notes": ["Charges from +3 to −1 were calculated, in a supercell of 64 atoms whose images lie 9.9 Å apart. There, at one mean-value k-point, away from Γ, VASP relaxed 15 defect structures with PBEsol, and then, with r²SCAN, the best at each charge that the defect held. A relaxation stops, often at its first step in the second functional, once it is predicted to gain under 4 meV more in the first or 8 meV in the second, and that gain is counted. One that runs out of steps may have up to 50 meV left. The size correction (after Kumagai and Oba) uses a static permittivity of 4.9 to 5.4 by axis.", "The remaining notes are on the crystal's structure and ground state.", "The gap of a halide in r²SCAN is typically 25 to 35% too narrow, by our tests."], "caution": "Some of these results are doubtful; see the notes after them.", "structure": {"cell": {"a": 4.943, "c": 13.069}, "sites": [["Li", "3a", 0, 0, 0], ["As", "3b", 0, 0, 0.5], ["F", "18f", 0.0289, 0.4009, 0.2435]], "relaxed_in": "r²SCAN", "starting_structure": "a calculated one from the Materials Project"}, "values": {"host_band_gap_eV": 8.38, "stable_charges": [0, -1], "further_charges_may_be_stable": true, "transition_levels": [{"charges": "0/-1", "above_valence_band_eV": 2.93, "below_conduction_band_eV": 5.44, "kind": "hole localised at the defect"}], "formation_energy_with_fermi_level_at_valence_band_top_eV": {"+1": 1.16, "0": 0.93, "-1": 3.86}, "formation_energy_with_fermi_level_in_mid_gap_eV": -0.33, "growth_for_these_energies": {"favours_the_defect": "most", "chemical_potentials_from_elements_at_0_K_eV": {"Li": -6.32}, "in_equilibrium_with": ["F₂ gas at 1000 K and 1 bar", "solid AsF₅ from the Materials Project"]}, "opposite_growth": {"chemical_potentials_from_elements_at_0_K_eV": {"Li": -3.7}, "in_equilibrium_with": ["solid LiF from the Materials Project", "solid AsF₃ from the Materials Project"], "adds_to_formation_energy_eV": 2.61}, "unpaired_electrons": {"0": 1, "-1": 0}, "capture_of_a_carrier": {"charge_before": 0, "captures": "electron", "zero_phonon_line_eV": 5.44, "relaxation_energy_eV": 2.43, "mean_phonon_energy_meV": 50, "huang_rhys_factor": 48.5, "classical_barrier_to_nonradiative_capture_eV": 0.94, "emission_peak_if_radiative_eV": 3.02, "emission_width_at_300_K_eV": 0.95}}, "ground_state": {"method": "r²SCAN", "program": "our DFT code", "energy_above_hull_meV_per_atom": 0, "magnetic_order": "none"}, "repeats": [{"of": "the study of a defect", "report": ["With r²SCAN, our DFT code recomputed the charge states that are stable or nearly so, on VASP's structures, with its own PAW files and elemental energies. The conditions of growth, the permittivity and HSE06's shift of the band edges weren't recomputed. Our DFT code's orbitals weren't examined, so VASP's runs decide which states count, and which of them move with a band edge. VASP's values are in brackets. Counting from the valence-band top, it has (0/−1) at 2.97 eV (2.93 eV). The defect's formation energy in mid-gap is −0.42 eV (−0.33 eV), and its emission peaks at 3.03 eV (3.02 eV). The band is 0.94 eV wide (0.95 eV) at 300 K, but that keeps the phonons' energy from VASP's forces. The light is that of the transition that was picked from VASP's levels, and its relaxation is 2.37 eV (2.43 eV).", "VASP finds no donor level, and the states that our DFT code repeated give none."], "run_times": {"this_calculation": ["Our DFT code, r²SCAN single point, 4 runs (1 k-point): from 11 s (63 atoms, charged cell) to 26 s (64 atoms) on 4 vCPUs (Intel Xeon), summing to 70 s.", "pydefect, finite-size charge corrections, 3 runs: 2 to 3 s each on 4 vCPUs (AMD EPYC), summing to 7 s.", "Our DFT code, r²SCAN single point with band energies, 2 runs (8 atoms, 6×6×6 k-mesh): 11 s (bands at 18 k-points) and 11 s (bands at 26 k-points) on 4 vCPUs (Intel Xeon).", "Together these used 6.6 vCPU-minutes."]}}], "notes_on_the_results": {"notes": ["Aligned by the mean electrostatic potential, HSE06's valence-band top lies 1.18 eV below r²SCAN's, and its conduction-band bottom 0.56 eV above r²SCAN's, whose gap is 6.64 eV with the supercell's settings. Unless it is said below, a deep level stays put while those edges move, so its depth changes by that edge's shift.", "At the level (0/−1) the hole is localised on a single F (one with 1 As neighbour). Its energy is taken from the orbital that it empties, in the distorted cell with that orbital filled, since r²SCAN would spread it out, and moves with the valence-band top from r²SCAN to HSE06. It isn't known whether the defect can turn positive, since no starting structure put a second hole into the first one's distortion.", "At a charge of −1, its 6 nearest F (at first 2.02 Å away) move about 0.05 Å outwards. At a charge of 0 the defect has the localised hole. 91% of its orbital is on one F. The F's bond to As, of 1.71 Å, lengthens by 0.31 Å.", "At a charge of +1 it or the atoms near it can rearrange, but the best such structure that was found misses being stable by 0.23 eV where it comes nearest: one F atom nearby moves 1.3 Å, and then has 1 F at 1.40 Å, while one other F atom moves 0.6 Å towards the site.", "At a charge of 0 the defect can capture an electron from the conduction-band bottom, which frees 5.44 eV. The atoms then move, by 2.9 amu^½ Å in mass-weighted distance, and give 2.43 eV to phonons, so the emission peaks at 3.02 eV. Of that relaxation, 0.63 eV is the correction for the cell's size, mostly for the ions' polarisation beyond it. The motion and its forces are only those within the cell. By the forces that set off that motion, the phonons' mean energy is 50 meV, and so the Huang–Rhys factor is 49. That makes the band 0.82 eV wide at half its height in the cold, and 0.95 eV at 300 K. The two states' parabolas cross 0.94 eV up, which is the classical barrier to capture without light. Any error in HSE06's gap passes into these energies. Stiff modes rule the phonons' mean energy, so the Huang–Rhys factor is a lower bound. The electron is taken from its band's edge, though by this method it first traps itself in this crystal, by 1.91 eV, which would lower the zero-phonon line by as much. In our tests in GaN, this method's emission peaks were 0.15 to 0.9 eV too low.", "By this method a hole also traps itself in the perfect crystal, by 1.85 eV, so no more than the rest of its depth binds it to the defect.", "F₂ is taken as no richer than at 1000 K and 1 bar, and all else is at 0 K. With the Fermi level less than 4.52 eV below the conduction-band bottom its energy is below zero, so it would form until it had pushed the Fermi level back.", "Only the nearest neighbours are listed, so longer bonds may be left out. HSE06 often makes so wide a gap too narrow, by a few tenths of an eV or, in the widest, by over 2 eV, so levels may lie further from one edge or both than is given, and one just inside the true gap may be missed. The edges' error also passes into the formation energies of charged states, and of those with a shallow or localised carrier."]}, "run_times": {"this_property": ["Our DFT code, r²SCAN single point (8 atoms, 100 k-points): 5 s on 4 vCPUs (Intel Xeon).", "Our DFT code, HSE06 single point with band energies (8 atoms, 4×4×4 k-mesh, bands at 2 k-points): 12 s on 16 vCPUs (Intel Xeon).", "Our DFT code, r²SCAN single point with band energies (8 atoms, 6×6×6 k-mesh, bands at 4 k-points): 7 s on 4 vCPUs (Intel Xeon).", "Our DFT code, r²SCAN DFPT Γ-point phonons, permittivity and Born charges with their ground state (8 atoms, 100 k-points, further k-points of its own for the field's response): 9 s on 16 vCPUs (AMD EPYC).", "pydefect, finite-size charge corrections, 22 runs: 2 to 4 s each on 4 vCPUs, summing to 57 s.", "Its runs, timed or not, include those on the perfect crystal, and any on an element, but not those behind its hull of competing phases."]}}